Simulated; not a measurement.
{"formula": "Li2CaGeO4", "space_group": "I-42m", "property": "point defect", "of": {"defect": "Li on Ge's site"}, "method": {"name": "HSE06 supercell at one k-point, with the atoms held where r²SCAN left them after a search in PBEsol, and corrected for its size", "program": "VASP 6.6.1, with our DFT code for the band gap and the permittivities, and pydefect 0.10.1 for the correction", "known_error": "This sort of defect wasn't checked systematically, but donors' levels deeper than 0.1 eV were 0.3 eV from measured ones on average, and anion vacancies' 0.5 eV; it binds localised holes less deeply than our study in r²SCAN, by up to 2 eV in the widest gaps."}, "notes": ["Charges from +3 to −3 were calculated, in a supercell of 64 atoms whose images lie 9.8 Å apart. There, at one mean-value k-point, away from Γ, VASP relaxed 28 defect structures with PBEsol, and then, with r²SCAN, the best at each charge that the defect held. A relaxation stops, often at its first step in the second functional, once it is predicted to gain under 4 meV more in the first or 8 meV in the second, and that gain is counted. One that runs out of steps may have up to 50 meV left. The size correction (after Kumagai and Oba) uses a static permittivity of 8.2 to 12.1 by axis.", "VASP then ran HSE06 on six of the defect's structures and on the perfect cell, with the atoms held. Those are the states that were stable in r²SCAN or might become so, and the hybrid hasn't tested any other charge. The valence-band top is the perfect cell's highest level, moved by r²SCAN's step from its k-point to the true top, and the gap of 6.2 eV is HSE06's by our DFT code.", "This Li has no valence electron left to give once the defect's charge is −3, so at −1 and +3 the further holes are on the host's atoms. Only the nearest neighbours are listed, so longer bonds may be left out.", "The remaining notes are on the crystal's structure and ground state.", "The gap in r²SCAN is typically 20 to 30% too narrow, by our tests."], "caution": "Some of these results are doubtful; see the notes after them.", "values": {"host_band_gap_eV": 6.17, "stable_charges": null, "transition_levels": [{"charges": "+3/+2", "above_valence_band_eV": 0.72, "below_conduction_band_eV": 5.45}, {"charges": "+2/0", "above_valence_band_eV": null, "below_conduction_band_eV": null}, {"charges": "0/-1", "above_valence_band_eV": 1.73, "below_conduction_band_eV": 4.44}, {"charges": "-1/-3", "above_valence_band_eV": 3.16, "below_conduction_band_eV": 3.02}]}, "structure": {"cell": {"a": 5.124, "c": 6.583}, "sites": [["Li", "4d", 0, 0.5, 0.25], ["Ca", "2a", 0, 0, 0], ["Ge", "2b", 0, 0, 0.5], ["O", "8i", 0.2019, 0.2019, 0.3508]], "relaxed_in": "r²SCAN", "starting_structure": "a measured one from the Crystallography Open Database"}, "ground_state": {"method": "r²SCAN", "program": "our DFT code", "energy_above_hull_meV_per_atom": 0, "magnetic_order": "none"}, "notes_on_the_results": {"notes": ["As the Fermi level rises through the gap, the defect's charge seems to go from +3 to +2, then 0, then −1, then −3. (+3/+2) lies 0.72 eV above the valence-band top and 5.45 eV below the conduction-band bottom. (+2/0) isn't settled: at a charge of +1, a further electron may well be held like the one before it, but this method can't show by how much. Whatever that state's energy, the charges +2 and 0 cross 1.65 eV above the valence-band top and 4.53 eV below the conduction-band bottom. The charge of 0 may not be stable at all, since the state at a charge of +1 may lie lower. (0/−1) lies 1.73 eV above the valence-band top and 4.44 eV below the conduction-band bottom. (−1/−3) lies 3.16 eV above the valence-band top and 3.02 eV below the conduction-band bottom. It takes more than one electron at once, but there the charge −2 lies 0.00 eV higher, so near that a negative U isn't shown.", "Counting from the valence-band top, the study from r²SCAN's energies, in the same gap, has (+3/+2) at 0.42 eV; (+2/0) unsettled at 1.43 eV; (0/−1) at 2.04 eV; (−1/−2) unsettled at 2.36 eV; (−2/−3) at 3.71 eV. That study's energy at a charge of −2 isn't plain r²SCAN's, whose self-interaction tends to spread a carrier. The trapped hole's energy is taken from its orbital, as calculated in the same structure without that carrier.", "At a charge of −3, it has 4 O at 1.96 Å, where Ge had 4 O at 1.76 Å. At a charge of −1, it has 4 O at 1.84 to 1.88 Å, where Ge had 4 O at 1.76 Å, and lies 0.4 Å off the site, and 2 O atoms have moved 0.7 to 0.8 Å off their sites, and two O have formed a bond of 1.52 Å. At a charge of 0, with one unpaired electron and 92% of the atoms' spin on four O, it has 4 O at 1.80 to 1.89 Å, where Ge had 4 O at 1.76 Å, and lies 0.4 Å off the site, and 2 O atoms have moved 0.8 Å off their sites, and two O have formed a bond of 1.44 Å. At a charge of +2, with one unpaired electron and 75% of the atoms' spin on one O, it has 4 O at 1.80 to 2.15 Å, where Ge had 4 O at 1.76 Å (of which 1 O is now 2.33 Å away), and lies 0.9 Å off the site, and one O atom has moved 1.7 Å off its site, and two O have formed a bond of 1.42 Å. At a charge of +3, it has 5 O at 1.87 to 2.24 Å, where Ge had 4 O at 1.76 Å, and lies 1.0 Å off the site, and 3 O atoms have moved 0.9 to 1.1 Å off their sites, and two O have formed a bond of 1.47 Å.", "At a charge of 0, HSE06 leaves a force of 1.5 eV/Å, net of any in the perfect cell, on an atom, so that state might gain up to some tenths of an eV by relaxing. With self-interaction taken out, the study in r²SCAN traps a hole 3.71 eV from the valence-band top, at a charge of −2. Methods can differ by half an eV or more on such a carrier, even on one structure.", "In the study in r²SCAN, the last hole at a charge of +3 is bound hardly more deeply, if at all, than one that traps itself in the perfect crystal, which gains 0.67 eV with its self-interaction avoided. So it may belong or pass to the host, and that charge may not be stable. HSE06 often makes so wide a gap too narrow, by a few tenths of an eV or, in the widest, by over 2 eV, so levels may lie further from one edge or both than is given, and one just inside the true gap may be missed."]}, "run_times": {"this_property": ["Our DFT code, r²SCAN single point (8 atoms, 5×5×5 k-mesh): 5 s on 4 vCPUs (AMD EPYC).", "Our DFT code, HSE06 single point with band energies (8 atoms, 75 k-points, bands at 3 k-points): 18 s on 16 vCPUs (AMD EPYC).", "Our DFT code, r²SCAN single point with band energies (8 atoms, 6×6×6 k-mesh, bands at 4 k-points): 7 s on 4 vCPUs (AMD EPYC).", "Our DFT code, r²SCAN DFPT Γ-point phonons, permittivity and Born charges with their ground state (8 atoms, 5×5×5 k-mesh, further k-points of its own for the field's response): 22 s on 4 vCPUs (AMD EPYC).", "pydefect, finite-size charge corrections, 43 runs: 2 to 3 s each on 4 vCPUs, summing to 1.8 min.", "Its runs, timed or not, include those on the perfect crystal, and the semilocal search for the defect's structures."]}}